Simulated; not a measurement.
{"formula": "Zn2GaAl6", "space_group": "C2/m", "property": "optical response and colour of a metal", "method": {"name": "r²SCAN", "program": "dft", "known_error": "In our tests on 21 metals, its reflectance near 633 nm missed the measured one by 4 percentage points in the median, but by 19 to 28 in copper, TiN and AuAl₂, and in an earlier test by 38 in VN."}, "notes": ["The spectrum is that of independent particles, without local fields or spin–orbit coupling. The free electrons' damping isn't calculated, but taken as 0.1 eV. The transitions between bands are smeared by 0.1 eV, and their lifetimes, which would smooth peaks and dips, are left out.", "A reflectance is a flat surface's at normal incidence, and the colour is that of its mirror reflection in daylight. They and ε are means over polarisations. The film is free-standing and has that mean ε, and the sunlight is AM1.5G. The sphere is far smaller than the wavelength, and a value for a range is a mean over photon energy.", "The lowest plasmon is taken as the first energy at which ε₁ rises through zero with an ε₂ under 2, or under 5 if that zero is sharp. The strongest peak of energy loss can lie far higher. Over 8 eV ε₁ often grazes zero, so the plasmon can be many eV wide, and another zero could have counted. Its energy hasn't been tested against measurement."], "structure": {"cell": {"a": 12.701, "b": 2.847, "c": 9.433, "beta": 120.15}, "sites": [["Zn", "4i", 0.3409, 0, 0.7085], ["Ga", "2a", 0, 0, 0], ["Al", "4i", 0.0433, 0, 0.7414], ["Al", "4i", 0.2344, 0, 0.109], ["Al", "4i", 0.3746, 0, 0.4508]], "relaxed_in": "r²SCAN", "starting_structure": "a calculated one from the Alexandria database"}, "values": {"unscreened_plasma_energy_of_free_electrons_eV": 9.32, "least_unscreened_plasma_energy_over_polarisations_eV": 8.84, "polarisation_of_plasmon_and_onset": "in the direction in which the crystal conducts best", "lowest_plasmon_eV": 14.81, "interband_onset_eV": null, "reflectance_percent": {"450 nm": 91, "550 nm": 91, "633 nm": 91, "650 nm": 91}, "permittivity_at_633_nm": {"ε1": -56, "ε2": 22}, "interband_ε2": {"0.5 eV": 246, "0.75 eV": 145, "1 eV": 93, "1.25 eV": 61, "1.5 eV": 46, "2 eV": 19, "3 eV": 5.6, "5 eV": 1.3}, "plasmonic_quality_−ε1/ε2_at_633_nm": 2.5, "colour_CIELAB": {"L*": 97, "a*": 0, "b*": 0, "C*": 0}, "sunlight_absorbed_by_an_opaque_piece_percent": 9, "daylight_through_a_10_nm_film_percent": 9, "width_of_hyperbolic_range_eV": 0.0, "absorption_of_a_small_sphere_in_water_um2_per_um3": {"400 to 700 nm": 2.5, "700 to 1350 nm": 0.76}, "mean_interband_ε2_from_800_to_2500_nm": 105}, "ground_state": {"method": "r²SCAN", "program": "dft", "energy_above_hull_meV_per_atom": 105, "magnetic_order": "none"}, "notes_on_the_results": {"notes": ["The free electrons' plasma energy is 9.32 eV (9.9 nearly perpendicular to the ab plane, 9.2 along b and 8.8 at 8° from a). The plasmon is given for light polarised in the direction in which the crystal conducts best. With the transitions between bands, the lowest plasmon lies at 14.81 eV, where that polarisation's ε₁ rises through zero and ε₂, with the free electrons' part, is 0.17.", "For light polarised in the direction in which the crystal conducts best, the ε₂ of the transitions between bands is already over 1 at 0.3 eV, the lowest energy that is looked at, so no onset is given. A clear window, in which it stays under 1 just above the plasmon, is looked for only where the plasmon lies under 5 eV.", "At 633 nm, depending on the polarisation, the reflectance runs from 88 to 93%, a contrast of 5 points.", "The absorption of a small sphere of it in water has no strong, clear peak between 0.5 and 5 eV, but rises to 29 μm² per μm³ by 5 eV. The sphere's plasmon needs ε₁ near −3.5 and a small ε₂."]}, "run_times": {"this_property": ["r²SCAN single point with independent-particle optics (9 atoms, 400 k-points, 76 bands, k·p interpolation between the k-points): 86 s on 4 vCPUs (AMD EPYC)."]}}